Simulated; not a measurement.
{"formula": "Ti3CrIr2", "space_group": "P4/mmm", "property": "magnetic ground state among collinear orders", "method": {"name": "r²SCAN", "program": "dft", "known_error": "On metals of V to Ni other than oxides and halides in our tests, it told rightly whether a magnet has a net moment or is an antiferromagnet in 82 of 96, made strong magnets' net moments 14% too large on average, and gave moments to 13 of 22 that have no magnetic order. Its competing phases and elements may have used any of our builds. Put on one zero, their energies agreed within 0.13 meV per atom in nine of ten, but about one magnetic run in fifty ended in another state."}, "notes": ["The moments are spins alone, and a site's is that within a sphere whose radius is about 0.4 of its atom's shortest bond.", "A label such as Ti2 counts that element's sites, in the structure's order.", "The values with spin–orbit coupling rest on a further run, with no atom moved and the spins started along c. All the others leave it out.", "Moments that are too large can reverse the polarisation's sign, as they do in iron.", "r²SCAN puts the magnetic metals Cr, Fe and Co too low in energy beside many of their compounds, so one that has been made can seem unstable, most of all where that element is among its competing phases.", "In our tests r²SCAN made most magnetic metals' net moments too large, a few by over half. A weak moment can be several times too large, and even a large one may not be real."], "caution": "Some of these results are doubtful; see the notes after them.", "structure": {"cell": {"a": 3.063, "c": 9.252}, "sites": [["Ti", "1a", 0, 0, 0], ["Ti", "2g", 0, 0, 0.3444], ["Cr", "1d", 0.5, 0.5, 0.5], ["Ir", "2h", 0.5, 0.5, 0.1661]], "relaxed_in": "r²SCAN", "starting_structure": "a guess, made by putting other elements into a known structure and scaling its cell"}, "values": {"magnetic_order": "ferromagnetic", "kind_of_order_is_decided_in_this_method": true, "net_moment_μB_per_formula_unit": 0.35, "magnetisation_T": 0.047, "site_moments_μB": {"Ti2": -0.25, "Cr": 1.04, "Ir": -0.04}, "spin_polarisation_at_fermi_level_percent": -38, "with_spin_orbit": {"sizes_of_spin_moments_μB": {"Ti": {"from": 0.03, "to": 0.25}, "Cr": 1.06}, "net_spin_moment_μB_per_formula_unit": 0.28}, "without_it_on_the_same_k_points": {"sizes_of_spin_moments_μB": {"Ti": {"from": 0.04, "to": 0.26}, "Cr": 1.07}, "net_spin_moment_μB_per_formula_unit": 0.23}, "list_of_orders": [{"order": "parallel spins on Cr", "energy_meV_per_magnetic_atom": 0}, {"order": "spins opposed in none of the Cr–Cr pairs at 3.06 Å and all at 9.25 Å", "energy_meV_per_magnetic_atom": 2.7}, {"order": "spins opposed in 1/4 of the Cr–Cr pairs at 3.06 Å and none at 9.25 Å (0.6 μB on Cr)", "energy_meV_per_magnetic_atom": 40}, {"order": "no moments", "energy_meV_per_magnetic_atom": 46}]}, "ground_state": {"method": "r²SCAN", "program": "dft", "energy_above_hull_meV_per_atom": 60}, "notes_on_the_results": {"notes": ["By their coarse meshes of k-points, the list's energies can be several meV off.", "The polarisation is averaged over about 0.1 eV, and is negative since it favours the minority spin.", "The crystal lies 60 meV per atom above another structure of this formula, one built by analogy with a form of Ti₃CrCo₂, in space group Cmmm.", "The opposed moments on Ti are too small to count in the order's name, and over 0.5 μB they would make it ferrimagnetic.", "This is the lowest state found from 13 collinear starts. The list's distances and energies, per Cr, are from rougher runs with fewer k-points, on the structure relaxed from parallel spins. With the full k-points, and relaxed only where that promised a gain, the best other state lies 4.4 meV per Cr higher."]}}